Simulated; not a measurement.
{"formula": "HfB2", "space_group": "P6/mmm", "property": "vacancy", "of": {"defect": "Hf vacancy", "charge": 0}, "method": {"name": "r²SCAN supercell, relaxed in a fixed cell", "program": "dft", "known_error": "In 25 pure metals the vacancy's energy was 0.3 eV from the measured one on average and up to 1.1 eV off; no alloy or metallic compound was checked, and of magnetic compounds only two oxides, whose O vacancies were 0.3 and 0.9 eV too high."}, "notes": ["The values leave out spin–orbit coupling."], "structure": {"cell": {"a": 3.136, "c": 3.479}, "sites": [["Hf", "1a", 0, 0, 0], ["B", "2d", "1/3", "2/3", 0.5]], "relaxed_in": "r²SCAN", "starting_structure": "a measured one from the Crystallography Open Database"}, "values": {"formation_energy_with_its_atom_put_in_its_element_eV": null, "element_as": null, "change_of_net_moment_muB": null}, "ground_state": {"method": "r²SCAN", "program": "dft", "energy_above_hull_meV_per_atom": 0, "magnetic_order": "none"}, "notes_on_the_results": {"notes": ["Its energy isn't settled. The electrons or holes that it frees crowd the bands of so small a supercell, which can make its energy far too high. In a supercell of 81 atoms that repeats every 9.4 Å, the calculation gave 4.89 eV for the vacancy, against hcp Hf (space group P6_3/mmc). A lone vacancy's energy in this crystal may be very different, so nothing here counts as a value. A learned potential (PET-OMat) gave DFT its first guess."]}, "run_times": {"this_property": ["The learned potential PET-OMat, relaxations of a supercell with a vacancy (80 atoms, 1 defect position): 34 s on 16 vCPUs (AMD EPYC).", "r²SCAN relaxation in a fixed cell, 2 runs (3×3×3 k-mesh, 4 steps): 78 s (80 atoms) and 2.0 min (81 atoms) on 16 vCPUs.", "r²SCAN single point, 2 runs (3 atoms): 2 s (9×9×9 k-mesh) and 5 s (18×18×18 k-mesh) on 4 vCPUs (Intel Xeon).", "r²SCAN single point, 2 runs (80 atoms): 17 s (3×3×3 k-mesh) and 88 s (6×6×6 k-mesh) on 16 vCPUs (AMD EPYC).", "Together these used 90 vCPU-minutes.", "Its runs, timed or not, include those on the perfect crystal, but not any shared ones behind its element's energy."]}}